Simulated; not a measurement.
{"formula": "YPd2In", "space_group": "Fm-3m", "property": "plasma frequency and Fermi velocity", "method": {"name": "r²SCAN", "program": "The DFT code and BoltzTraP2 26.3.1", "known_error": "In our tests on 28 metals, its plasma frequencies missed the measured ones by 13% in the median and were mostly too high, most of all in the magnets Fe and FeSn, at 1.7 and 2.6 times the measured."}, "notes": ["BoltzTraP2 interpolated the bands from 104 irreducible k-points. The sums over the Fermi surface are at 300 K, without spin–orbit coupling. The plasma frequency is Drude's, unscreened. All electrons are taken to have one mean free path λ, which isn't calculated. Correlations that make electrons heavier are left out.", "The remaining notes are on the crystal's structure and ground state.", "A real form can lie above another if it is made at high pressure or temperature. DFT can also misrank two forms, as r²SCAN puts rutile above anatase, and hcp Co above bcc."], "structure": {"cell": {"a": 6.751}, "sites": [["Y", "4a", 0, 0, 0], ["Pd", "8c", 0.25, 0.25, 0.25], ["In", "4b", 0.5, 0.5, 0.5]], "relaxed_in": "r²SCAN", "starting_structure": "a calculated one from the Materials Project"}, "values": {"plasma_frequency_eV": 6.0, "rms_fermi_velocity_1e5_m_per_s": 7.4, "resistivity_times_mean_free_path_1e-16_ohm_m2": 10.4}, "ground_state": {"method": "r²SCAN", "program": "dft", "energy_above_hull_meV_per_atom": 10, "magnetic_order": "none"}, "notes_on_the_results": {"notes": ["The remaining notes are on the crystal's structure and ground state.", "The crystal lies 10 meV per atom above another structure of this formula, one built by analogy in space group P6_3/mmc."]}, "run_times": {"this_property": ["r²SCAN single point with band energies, 3 runs (4 atoms, 8×8×8 k-mesh): from 2 s (bands at 45 k-points) to 6 s (bands at 320 k-points) on 4 vCPUs (AMD EPYC), summing to 11 s.", "BoltzTraP2, band interpolation and Boltzmann transport, 2 runs (4 atoms, 4 bands): 9 s (45 irreducible k-points) and 9 s (104 irreducible k-points) on 4 vCPUs (AMD EPYC).", "Together these used 1.9 vCPU-minutes."]}}